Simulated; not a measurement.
{"formula": "CsKVCl6", "space_group": "Cm", "property": "refractive index and optical absorption", "method": {"name": "r²SCAN+U+rVV10 by independent particles, moved to HSE06's gap, without excitons, local fields, phonons or spin–orbit coupling", "program": "dft", "known_error": "We have no test on magnets, and in our tests on 54 other crystals with direct gaps over 1.2 eV, it missed the refractive index measured below the gap by 3% on average."}, "notes": ["HSE06 can hold up moments and open a false gap in a compound that is really a metal, as many with one d electron or a mixed valence are.", "The onsets share the error of HSE06's gap. In our tests on 44 magnetic insulators of 3d metals, HSE06 missed the measured gap, mostly an edge of absorption, by 0.7 eV on average, and was usually too wide.", "Coordinates of k are in the reciprocal axes of the conventional cell.", "The remaining notes are on the crystal's structure and ground state.", "In our tests on five chlorides and bromides, the gap in r²SCAN with a U was up to 1.5 eV too narrow.", "r²SCAN+U+rVV10 can choose the wrong magnetic order, or give one to a crystal that really has none.", "A U can give moments to a compound with one d electron that really has none, as it does the metal SrVO₃, and VO₂, whose ions really pair.", "With a U, an order of the d orbitals can distort a crystal far more than it really does."], "caution": "Some of these results are doubtful; see the notes after them.", "values": {"refractive_index_at_long_wavelengths": 1.92, "electronic_permittivity": 3.69, "refractive_index_at_589_nm": 2.05, "refractive_index_at_589_nm_by_polarisation": {"at 28° from a": 2.01, "at 28° from c": 2.07, "along b": 2.07}, "birefringence_at_long_wavelengths": 0.049, "birefringence_at_589_nm": 0.062, "abbe_number": null, "onset_of_direct_absorption_at_1_per_μm_eV": 2.51, "onset_above_band_gap_eV": 0.31, "onset_of_direct_absorption_at_10_per_μm_eV": 2.95, "direct_absorption_at_589_nm_per_μm": 0, "efficiency_of_an_ideal_solar_cell_0.5_μm_thick_by_direct_absorption_percent": 10.4}, "structure": {"cell": {"a": 12.059, "b": 6.865, "c": 5.806, "beta": 90.19}, "sites": [["Cs", "2a", 0, 0, 0], ["K", "2a", 0.338, 0, 0.4927], ["V", "2a", 0.6685, 0, 0.2723], ["Cl", "2a", 0.5074, 0, 0.045], ["Cl", "2a", 0.8276, 0, 0.5012], ["Cl", "4b", 0.0904, 0.2625, 0.502], ["Cl", "4b", 0.2468, 0.2613, 0.0439]], "relaxed_in": "r²SCAN+U+rVV10 (U = 1 eV on V)", "starting_structure": "a calculated one from the Alexandria database"}, "ground_state": {"method": "r²SCAN+U+rVV10", "program": "dft", "energy_above_hull_meV_per_atom": 28, "magnetic_order": "ferromagnetic", "kind_of_order_is_decided_in_this_method": false}, "notes_on_the_results": {"notes": ["Every transition is moved up by 1.33 eV, which makes the least direct gap 2.20 eV, as in HSE06. That is also its band gap.", "The transition across r²SCAN+U+rVV10's least direct gap, at the zone-boundary point k = (1, 0, 0), is forbidden or nearly so: its Kane energy 2|p|²/m is under 0.01 eV. No transition at that point up to 3.0 eV higher has a mean Kane energy of 1 eV.", "Direct absorption that is under 1 per μm, but can still matter in a thick piece, begins at the least direct gap of 2.20 eV.", "Some polarisation reaches 1 per μm at 2.47 eV, and at 2.87 eV all of them do, a spread of 0.40 eV. The first polarisation lies along a and the last at 17° from a, 15° apart. In between, the strongest absorption falls back to 1.7 per μm, at 2.82 eV.", "Up to 9 eV, the mean ε₂, smoothed by 0.1 eV, has peaks of 2.5 at 3.2 eV, 2.4 at 4.0 eV, 2.7 at 5.6 eV and 2.8 at 7.4 eV.", "The mean index rises by 0.1765 from 656 to 486 nm, for an Abbe number of 6.0, which doesn't count, since the crystal absorbs at or near those wavelengths.", "Sunlight (AM1.5G) offers 10.7 mA/cm² above the band gap of 2.20 eV, of which a film 500 nm thick on a mirror, with no reflection at its front, absorbs 6.0. With only the radiative loss of a perfect absorber with that gap, a film's efficiency would be 10.4%. That is as uncertain as the absorption near the edge.", "The shift exceeds the gap that it corrects, so the strength of the absorption near the edge is uncertain. Where that absorption is strong, the index is uncertain too, even at long wavelengths. In a magnet one shift for all transitions is crude, and those within an ion's own shell, which colour many such crystals, are missing.", "The remaining notes are on the crystal's structure and ground state.", "The crystal's relaxation moved far from the starting structure.", "The crystal's relaxation began in space group P312 with 9 atoms in the primitive cell, and didn't keep that symmetry.", "The magnetic order is undecided, since the lowest states are too close to rank with confidence.", "The gap depends on the order: in r²SCAN+U+rVV10 and on the same k-points, another state, with opposed spins and no net moment, has a gap that is 0.13 eV wider."]}, "run_times": {"this_property": ["HSE06 single point with band energies (9 atoms, 36 k-points, bands at 6 k-points, spin-polarised): 58 s on 16 vCPUs (Intel Xeon).", "r²SCAN+U+rVV10 single point with independent-particle optics, 2 runs (9 atoms, 192 k-points, spin-polarised): 85 s (1 k-point for the optics, 20 empty bands) and 12 min (49 empty bands, k·p interpolation between the k-points) on 16 vCPUs (Intel Xeon).", "Together these used 3.8 vCPU-hours."]}}